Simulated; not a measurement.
{"conductor": "TiSi2 (C54)", "space_group": "Fddd", "grain_boundary": "asymmetric 82° boundary (-1 3 -2)/(-1 0 1)", "guest": "H", "series": ["4.97 guests per nm² at the asymmetric 82° boundary (-1 3 -2)/(-1 0 1) of TiSi2 (C54)"], "method_of_the_energies": "Plane-wave PAW DFT in our DFT code, at 0 K, without vibrations or spin–orbit coupling. The periodic cell has 188 atoms, and two boundaries about 16 Å apart, which an inversion makes alike. r²SCAN relaxed its atoms (to 0.015 eV/Å, on a coarser mesh, and without the program's test for saddles) and its third vector. The energies are single points on a mesh of 24 k-points in the whole zone, in a single layer along the normal, with a Gaussian smearing of 0.15 eV extrapolated to none, and with the search for lower electronic states on. Those in PBEsol and RPBE are on r²SCAN's structures, scaled evenly to each method's own bulk volume. The plane waves fade out smoothly around 540 eV in r²SCAN, 510 eV in PBEsol and 510 eV in RPBE. The segregation energy is the mean cost of moving a guest to the boundary from the perfect crystal, so a negative one favours the boundary. In the perfect crystal the guest is taken as an added atom, and has the lowest of 3 forms that r²SCAN relaxed, in holes that a learned potential proposed. That cell is fixed, and has 144 sites and 66 k-points. Any of the host's formula units that are gained or lost count at the bulk's energy. The clean boundary has the same cutoffs and k-points.", "method_of_the_resistance": "Landauer transmission at zero bias between two semi-infinite perfect crystals, from plane-wave PAW DFT in our DFT code, in r²SCAN, PBEsol and LAK (the meta-GGA of Lebeda, Aschebrock and Kümmel), all on one structure. The junction's potential comes from a slab of 262 atoms, with about 15 Å or more of each crystal, k-points that span 38 Å or more, a Gaussian smearing of 0.1 eV and no search for lower electronic states. Each crystal's potential comes from a bulk run of its own. The plane waves fade out smoothly around 540 eV in r²SCAN, 510 eV in PBEsol and 570 eV in LAK. The conductance per area, G, is averaged over the electrons' energies at 300 K, with the atoms at rest, and is summed over 62 inequivalent k-points in r²SCAN, on a fixed mesh of 12×10. With G₁ and G₂ the perfect crystals' ballistic conductances, the specific resistance is 1/G − (1/G₁ + 1/G₂)/2, a formula that takes the arriving electrons' directions to be randomised. 1 fΩ m² is 10⁻¹⁵ Ω m². The junction is one boundary of the periodic cell, cut midway to the next on each side, and not relaxed again. The program's second, refined self-consistent run was left out.", "structure_found_by": "The clean boundary is the lowest that r²SCAN relaxed after a search on learned potentials. Each of its repeats was given 4 guests. 4 independent searches, and one more from their best, made 10,509 trials on the learned PET-MAD-XS, many with annealing, that varied the guests' places and the host's atoms. The learned PET-MAD ranked the best, and another learned potential annealed the lowest again. r²SCAN relaxed 14 candidates, and this is the lowest that ended soundly, as the relaxation's mesh ranked them. No larger repeat was tried, and the search kept the boundary to a layer about 10 Å thick. The host could rebuild, so the added resistance includes any change of the host's own form, and the segregation energy any gain that the clean boundary's search had missed.", "tests": "For three lone O and C atoms at such boundaries in Ru and Cu, finer meshes at the boundary changed the segregation energy by at most 0.025 eV (2.5%). A finer sum over k-points, with 15 Å of each crystal in place of 11, changed the added resistance by at most 3% of itself. Thicker grains weren't tested with a guest. Without one, grains about 1.7 times as thick changed the resistance by 7% in MoSi2, by 4% in Cu and by under 2% in seven other conductors. On 15 ordered grain boundaries in 11 conductors, 25 Å of each crystal in the slab changed the resistance by at most 0.5%. As a second code, SIESTA with TBtrans repeated 21 of our smaller general boundaries and faults in PBEsol, on the same structures and by the same formula. Of those, 9 had guests, and all were drawn at random. Our DFT code's whole resistance differed from SIESTA's by a median 0.9%, and by at most 19%.", "lab_check": "We found no usable measurement of what a known amount of an impurity adds to a boundary's resistance. On elemental metals' clean boundaries this method missed its lab check, as in earlier studies, since real polycrystals resisted up to several times as much. These energies haven't been compared with measurements.", "geometry": {"chosen": "At random, from the boundaries with unlike planes on the two sides that fit a small periodic cell, are turned by over 15° and lie over 10° from a symmetric one. It stands for a general boundary, but isn't a draw from a real film's.", "lower grain": {"plane": "(-1 3 -2)", "along_x": "[-3 -1 0]"}, "upper grain": {"plane": "(-1 0 1)", "along_x": "[0 -1 0]"}, "disorientation_deg": 82, "that_smallest_equivalent_rotation's_axis_from_the_boundary's_normal_deg": 90, "largest_strain_of_either_grain_in_the_plane_percent": 0.24, "r²SCAN_lattice_constants_A": [4.779, 8.228, 8.521]}, "guests_per_nm2": 4.97, "segregation_energy_eV": {"r²SCAN": -0.39, "PBEsol": -0.35, "RPBE": -0.35}, "resistance": {"r²SCAN": {"specific_resistance_fOhm_m2": 2.11, "conductance_per_fOhm_m2": 0.2721, "perfect_crystal's_ballistic_conductance_per_fOhm_m2": {"lower grain": 0.629, "upper grain": 0.645}, "percent_of_channels_reflected": {"lower grain": 56.8, "upper grain": 57.8}, "percent_that_must_reflect_for_want_of_a_channel_at_the_same_wavevector_of_this_cell": {"lower grain": 8.0, "upper grain": 10.0}, "change_in_the_resistance_on_every_other_k_point_percent": -0.5}, "PBEsol": {"specific_resistance_fOhm_m2": 2.13, "conductance_per_fOhm_m2": 0.2702, "perfect_crystal's_ballistic_conductance_per_fOhm_m2": {"lower grain": 0.629, "upper grain": 0.645}, "percent_of_channels_reflected": {"lower grain": 57.0, "upper grain": 58.1}, "percent_that_must_reflect_for_want_of_a_channel_at_the_same_wavevector_of_this_cell": {"lower grain": 7.0, "upper grain": 9.0}, "change_in_the_resistance_on_every_other_k_point_percent": 0.1}, "LAK": {"specific_resistance_fOhm_m2": 2.07, "conductance_per_fOhm_m2": 0.2756, "perfect_crystal's_ballistic_conductance_per_fOhm_m2": {"lower grain": 0.634, "upper grain": 0.649}, "percent_of_channels_reflected": {"lower grain": 56.5, "upper grain": 57.5}, "percent_that_must_reflect_for_want_of_a_channel_at_the_same_wavevector_of_this_cell": {"lower grain": 8.0, "upper grain": 10.0}, "change_in_the_resistance_on_every_other_k_point_percent": -0.4}}, "its_range_across_methods_as_percent_of_their_mean": 2.9, "resistivity_that_one_such_boundary_across_a_line_every_10_nm_would_add_uOhm_cm": {"r²SCAN": 21.1, "PBEsol": 21.3, "LAK": 20.7}, "the_clean_boundary": {"r²SCAN_energy_J_m2": 1.03, "specific_resistance_fOhm_m2": {"r²SCAN": 2.01, "PBEsol": 2.01, "LAK": 1.97}}, "added_resistance": {"fOhm_m2": {"r²SCAN": 0.1, "PBEsol": 0.12, "LAK": 0.1}, "as_percent_of_the_clean": {"r²SCAN": 4.8, "PBEsol": 6.0, "LAK": 4.9}, "agreement": "Every method has the resistance rise.", "fOhm_m2_on_every_other_k_point": {"r²SCAN": 0.04, "PBEsol": 0.06, "LAK": 0.04}}, "the_boundary": {"about": "In r²SCAN, against the perfect crystal with as many atoms. An atom is disturbed if its dozen or so nearest neighbours lie, as a root mean square, over 0.25 Å from their places on either side, where one of the wrong element counts as missing. Those counts, the distances and the holes are of the host's atoms alone. A guest's neighbours reach to 1.25 times its shortest bond to another element, allowing for the atoms' sizes.", "guests": [{"height_over_the_boundary's_plane_A": 0.0, "neighbours_A": [["Ti", 1.93], ["Ti", 1.93], ["Ti", 1.95]], "Voronoi_volume_A3": 9.1, "Bader_charge_e": -0.52}, {"height_over_the_boundary's_plane_A": 0.4, "neighbours_A": [["Ti", 1.86], ["Ti", 1.91], ["Ti", 1.92]], "Voronoi_volume_A3": 9.1, "Bader_charge_e": -0.54}, {"height_over_the_boundary's_plane_A": 0.1, "neighbours_A": [["Si", 1.77], ["Ti", 1.81], ["Ti", 1.9]], "Voronoi_volume_A3": 9.2, "Bader_charge_e": -0.64}, {"height_over_the_boundary's_plane_A": 0.2, "neighbours_A": [["Si", 1.63], ["Ti", 1.86]], "Voronoi_volume_A3": 9.9, "Bader_charge_e": -0.66}], "the_guest_in_the_bulk": {"sort": "an added atom", "neighbours_A": [["Si", 1.79], ["Si", 1.82], ["Ti", 1.82], ["Ti", 1.85]], "Voronoi_volume_A3": 8.0, "Bader_charge_e": -0.68}, "with_the_guests": {"repeat's_area_A2": 80.5, "excess_volume_A3_per_A2": 0.17, "disturbed_atoms_per_nm2": 29.8, "thickness_of_their_layer_A": 4.1, "change_in_pairs_within_2.99_A_per_nm2": {"Si–Si": -2.5, "Si–Ti": -9.9, "Ti–Ti": 0.0}, "shortest_distances_A": {"Si–Si": {"here": 2.43, "in_the_bulk": 2.52}, "Si–Ti": {"here": 2.47, "in_the_bulk": 2.55}, "Ti–Ti": {"here": 3.01, "in_the_bulk": 3.19}}, "roomiest_hole's_distance_to_its_atoms_A": {"here": 2.13, "in_the_bulk": 1.74}}, "clean": {"repeat's_area_A2": 80.5, "excess_volume_A3_per_A2": 0.04, "disturbed_atoms_per_nm2": 29.8, "thickness_of_their_layer_A": 3.9, "change_in_pairs_within_2.99_A_per_nm2": {"Si–Si": 1.2, "Si–Ti": -9.9, "Ti–Ti": 3.7}, "shortest_distances_A": {"Si–Si": {"here": 2.42, "in_the_bulk": 2.52}, "Si–Ti": {"here": 2.44, "in_the_bulk": 2.55}, "Ti–Ti": {"here": 2.93, "in_the_bulk": 3.19}}, "roomiest_hole's_distance_to_its_atoms_A": {"here": 2.03, "in_the_bulk": 1.74}}}, "structure": {"repeat_in_the_plane_A": [[8.2465, 0.0, 0.0], [0.0123, 9.7648, 0.0]], "lower_crystal": {"fills_the_heights_below_A": 0.0, "vectors_A": [[-8.2465, 0.0, 0.0], [-0.0123, -9.7648, 0.0], [-2.0619, -4.3021, 1.0387]], "atoms_A": [["Ti", -2.049, 8.834, 0.52], ["Ti", 0.011, 6.394, 0.518], ["Si", 2.733, 3.386, -0.493], ["Si", 1.404, 4.518, 1.532], ["Si", 1.391, 5.218, -1.585], ["Si", -1.368, 7.568, 2.622]]}, "atoms_between_A": [["Si", 5.523, 6.373, 0.487], ["Si", 3.465, 8.822, 0.488], ["Ti", 6.196, 8.828, 0.516], ["Ti", 0.011, 6.392, 0.521], ["Si", 0.685, 8.847, 0.54], ["Si", 2.743, 6.406, 0.54], ["Si", 3.461, 2.08, 1.53], ["Si", 1.4, 4.521, 1.535], ["Ti", 6.192, 2.093, 1.566], ["Ti", 4.129, 4.537, 1.573], ["Si", 0.681, 2.107, 1.588], ["Si", 6.862, 4.553, 1.589], ["Si", 7.593, 0.199, 2.549], ["Si", 1.422, 7.534, 2.559], ["Ti", 4.151, 7.545, 2.584], ["Ti", 2.074, 0.223, 2.595], ["Si", 6.876, 7.562, 2.611], ["Si", 4.802, 0.234, 2.613], ["Si", 7.592, 3.251, 3.604], ["Si", 5.534, 5.683, 3.622], ["Ti", 2.089, 3.266, 3.631], ["Ti", 0.032, 5.704, 3.64], ["Si", 4.818, 3.268, 3.673], ["Si", 2.756, 5.724, 3.678], ["Si", 3.474, 1.37, 4.619], ["Si", 5.536, 8.672, 4.63], ["Ti", 6.213, 1.358, 4.639], ["Si", 0.692, 1.387, 4.648], ["Ti", 0.035, 8.694, 4.665], ["Si", 2.773, 8.709, 4.683], ["Si", 3.476, 4.426, 5.699], ["Ti", 6.192, 4.445, 5.726], ["Si", 0.692, 4.451, 5.731], ["Si", 6.866, 6.894, 5.744], ["Si", 1.427, 6.844, 5.749], ["Ti", 4.136, 6.887, 5.848], ["Si", 7.605, 2.526, 6.589], ["Si", 1.447, 0.034, 6.652], ["Ti", 4.204, 0.08, 6.703], ["Si", 4.807, 2.542, 6.723], ["Si", 6.908, 0.081, 6.747], ["Ti", 2.066, 2.564, 6.758], ["Si", 7.575, 5.549, 7.682], ["Ti", 0.094, 7.969, 7.874], ["Si", 5.565, 7.998, 7.897], ["Ti", 2.138, 5.64, 7.921], ["Si", 4.91, 5.634, 7.926], ["Si", 2.815, 8.177, 8.007], ["Si", 2.751, 1.027, 8.565], ["Si", 3.574, 3.536, 8.569], ["Ti", 6.223, 3.613, 8.638], ["Ti", 0.029, 1.27, 8.649], ["Si", 5.678, 1.11, 8.654], ["Si", 0.569, 3.717, 8.68], ["H", 0.983, 6.71, 9.035], ["H", 0.422, 9.336, 9.149], ["H", 7.079, 7.799, 9.235], ["H", 3.205, 6.198, 9.409], ["Ti", 4.102, 9.724, 10.385], ["Ti", 2.155, 7.319, 10.463], ["Ti", 4.154, 4.955, 10.523], ["Ti", 2.067, 2.459, 10.523], ["Si", 4.852, 7.373, 10.598], ["Si", 1.321, -0.006, 10.601], ["Si", 7.776, 7.264, 10.609], ["Si", 4.871, 2.45, 10.614], ["Si", 6.95, 4.919, 10.625], ["Si", 6.86, 0.095, 10.648], ["Si", 7.486, 2.492, 10.706], ["Si", 1.369, 4.915, 10.709], ["Si", 3.405, 1.272, 12.607], ["Ti", 6.208, 6.255, 12.612], ["Ti", 8.235, 8.663, 12.631], ["Si", 2.826, 3.734, 12.634], ["Si", 5.479, 8.684, 12.637], ["Si", 2.793, 8.598, 12.641], ["Si", 3.423, 6.181, 12.641], ["Si", 0.737, 1.334, 12.681], ["Si", 5.475, 3.796, 12.69], ["Ti", 0.023, 3.791, 12.708], ["Ti", 6.18, 1.357, 12.72], ["Si", 0.733, 6.228, 12.729], ["Ti", 4.141, 7.48, 14.711], ["Ti", 2.082, 0.162, 14.711], ["Ti", 4.137, 2.598, 14.719], ["Ti", 2.09, 5.038, 14.722], ["Si", 6.925, 7.506, 14.737], ["Si", 4.857, 0.162, 14.745], ["Si", 4.862, 5.043, 14.747], ["Si", 7.531, 0.182, 14.748], ["Si", 1.36, 2.596, 14.749], ["Si", 1.366, 7.493, 14.753], ["Si", 7.534, 5.062, 14.764], ["Si", 6.927, 2.627, 14.773]], "upper_crystal": {"fills_the_heights_above_A": 15.778, "vectors_A": [[0.0062, 4.8824, 0.0], [-8.2465, 0.0, 0.0], [4.1222, -1.1683, 2.0842]], "atoms_A": [["Ti", -2.031, 13.649, 16.82], ["Ti", 0.027, 11.209, 16.819], ["Si", 3.426, 8.767, 16.82], ["Si", 0.746, 8.767, 16.82], ["Si", 2.81, 11.209, 16.819], ["Si", -2.756, 11.209, 16.82]]}}, "run_times": ["search for the boundary's low forms, on the learned potentials PET-MAD-XS and PET-MAD, 5 runs: 5,471 to 5,494 s each on 32 vCPUs (AMD EPYC, Intel Xeon).", "anneals by molecular dynamics, and relaxations with a learned potential, and not DFT (188 atoms): 801 s on one shared H100.", "r²SCAN relaxation of a form of the boundary, in our DFT code, 14 runs (188 atoms): 142 to 668 s each on 16 vCPUs (AMD EPYC, AMD EPYC 9755, Intel Xeon, Intel Xeon 6975P-C).", "r²SCAN single points of the grains' perfect crystals, in our DFT code, 2 runs (6 atoms): 7 to 14 s each on one H100.", "r²SCAN relaxation of the clean boundary, in our DFT code (180 atoms): 10 s on one H100.", "relaxations of the guest in the perfect crystal's holes, on the learned potential PET-MAD (145 atoms): 143 s on 32 vCPUs (AMD EPYC).", "r²SCAN relaxation of the guest in the perfect crystal, in our DFT code, 3 runs (145 atoms): 396 to 459 s each on 16 vCPUs (Intel Xeon).", "r²SCAN single point of the perfect supercell, in our DFT code (144 atoms): 43 s on 16 vCPUs (AMD EPYC).", "r²SCAN single point of the guest in the perfect crystal, in our DFT code (145 atoms): 53 s on one H100.", "r²SCAN single point of the perfect supercell, in our DFT code (144 atoms): 47 s on one H100.", "PBEsol relaxation of the bulk, in our DFT code (6 atoms): 30 s on 16 vCPUs (AMD EPYC).", "PBEsol single point of the guest in the perfect crystal, in our DFT code (145 atoms): 33 s on one H100.", "PBEsol single point of the perfect supercell, in our DFT code (144 atoms): 27 s on one H100.", "RPBE relaxation of the bulk, in our DFT code (6 atoms): 29 s on 16 vCPUs (AMD EPYC).", "RPBE single point of the guest in the perfect crystal, in our DFT code (145 atoms): 35 s on one H100.", "RPBE single point of the perfect supercell, in our DFT code (144 atoms): 27 s on one H100.", "r²SCAN single point of the bicrystal with its guests, in our DFT code (188 atoms): 42 s on one H100.", "PBEsol single point of the bicrystal with its guests, in our DFT code (188 atoms): 24 s on one H100.", "PBEsol single points of the grains' perfect crystals, in our DFT code (6 atoms): 14 s on one H100.", "RPBE single point of the bicrystal with its guests, in our DFT code (188 atoms): 29 s on one H100.", "RPBE single points of the grains' perfect crystals, in our DFT code (6 atoms): 13 s on one H100.", "r²SCAN single point of the bicrystal, in our DFT code (180 atoms): 41 s on one H100.", "PBEsol single point of the bicrystal, in our DFT code (180 atoms): 22 s on one H100.", "RPBE single point of the bicrystal, in our DFT code (180 atoms): 25 s on one H100.", "r²SCAN transmission in our DFT code, 2 runs (258 to 262 atoms): 98 to 101 s each on one H100.", "PBEsol transmission in our DFT code, 2 runs (258 to 262 atoms): 84 to 88 s each on one H100.", "LAK transmission in our DFT code, 2 runs (258 to 262 atoms): 106 to 111 s each on one H100.", "r²SCAN relaxation of the boundary with its guests taken out again, in our DFT code (180 atoms): 15 s on one H100."]}